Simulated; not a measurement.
{"formula": "Sr6SnO8", "space_group": "Fm-3m", "property": "electric field gradients and quadrupole couplings", "method": {"name": "r²SCAN", "program": "dft", "known_error": "In our tests on 74 crystals, 83 quadrupole couplings of various elements lay typically 10% from the measured ones, and within 25% four times in five, though small ones can be far off."}, "notes": ["The gradients are for atoms at rest. Vzz is the tensor's principal value of largest size. A coupling is the size of eQVzz/h, for the isotope's tabulated quadrupole moment Q (Stone, IAEA, INDC(NDS)-0833, 2021). A site's number counts its element's sites in the structure's order.", "Spin–orbit coupling is left out, which can move the gradients at and beside Sn. In our tests it moved some heavy elements' by next to nothing, and Bi's in Bi₂Se₃ by over half.", "The remaining notes are on the crystal's structure and ground state.", "The gap in r²SCAN is typically 20 to 30% too narrow, by our tests."], "structure": {"cell": {"a": 10.135}, "sites": [["Sr", "24d", 0, 0.25, 0.25], ["Sn", "4a", 0, 0, 0], ["O", "8c", 0.25, 0.25, 0.25], ["O", "24e", 0.2105, 0, 0]], "relaxed_in": "r²SCAN", "starting_structure": "a calculated one, made by putting other elements into a structure from the Materials Project or the Crystallography Open Database and relaxing it with the learned potential PET-OMat"}, "values": {"sites": {"Sr": {"Vzz_1e21_V_per_m2": 8.59, "asymmetry": 0.69, "isotope": "87Sr", "quadrupole_coupling_size_MHz": 63.4, "highest_NQR_line_MHz": 10.1}, "Sn": {"Vzz_1e21_V_per_m2": 0.0}, "O1": {"Vzz_1e21_V_per_m2": 0.0}, "O2": {"Vzz_1e21_V_per_m2": 6.5, "asymmetry": 0.0, "Vzz_axis": "along ⟨100⟩ (towards a neighbouring Sn)", "isotope": "17O", "quadrupole_coupling_size_MHz": 4.02, "highest_NQR_line_MHz": 1.21}}}, "ground_state": {"method": "r²SCAN", "program": "dft", "energy_above_hull_meV_per_atom": 31, "magnetic_order": "none"}, "notes_on_the_results": {"notes": ["By Löwdin's projections, O2's p orbital along the axis of Vzz holds 1.58 electrons, and the two across it 1.73 each on average. These counts move charge from anions to cations, so they compare only between sites with like neighbours, and to about 0.03 electron. So small an imbalance says little about the gradient."]}, "run_times": {"this_property": ["r²SCAN single point with electric field gradients (15 atoms, 6×6×6 k-mesh): 13 s on 4 vCPUs (AMD EPYC).", "r²SCAN single point (15 atoms, 6×6×6 k-mesh): 14 s on 4 vCPUs (AMD EPYC).", "Together these used 1.8 vCPU-minutes."]}}